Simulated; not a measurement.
{"formula": "CaMg7Si8O24", "space_group": "P1", "property": "electric field gradients and quadrupole couplings", "method": {"name": "r²SCAN", "program": "dft", "known_error": "In our tests on 74 crystals, 83 quadrupole couplings of various elements lay typically 10% from the measured ones, and within 25% four times in five, though small ones can be far off."}, "notes": ["The gradients are for atoms at rest. Vzz is the tensor's principal value of largest size. A coupling is the size of eQVzz/h, for the isotope's tabulated quadrupole moment Q (Stone, IAEA, INDC(NDS)-0833, 2021). A site's number counts its element's sites in the structure's order.", "The remaining notes are on the crystal's structure and ground state.", "The gap in r²SCAN is typically 20 to 30% too narrow, by our tests."], "caution": "Some of these results are doubtful; see the notes after them.", "values": {"sites": {"Ca": {"Vzz_1e21_V_per_m2": -4.67, "asymmetry": 0.81, "isotope": "43Ca", "quadrupole_coupling_size_MHz": 4.61, "highest_NQR_line_MHz": 0.917}, "Mg1": {"Vzz_1e21_V_per_m2": -2.41, "asymmetry": 0.35, "Vzz_axis": "towards a neighbouring O", "isotope": "25Mg", "quadrupole_coupling_size_MHz": 11.6, "highest_NQR_line_MHz": 3.41}, "Mg2": {"Vzz_1e21_V_per_m2": -1.16, "asymmetry": 0.44, "Vzz_axis": "towards a neighbouring O", "isotope": "25Mg", "quadrupole_coupling_size_MHz": 5.6, "highest_NQR_line_MHz": 1.62}, "Mg3": {"Vzz_1e21_V_per_m2": 0.74, "asymmetry": 0.36, "Vzz_axis": "at 81° to its shortest bond (to O)", "isotope": "25Mg", "quadrupole_coupling_size_MHz": 3.56, "highest_NQR_line_MHz": 1.04}, "Mg4": {"Vzz_1e21_V_per_m2": -2.61, "asymmetry": 0.27, "Vzz_axis": "towards a neighbouring O", "isotope": "25Mg", "quadrupole_coupling_size_MHz": 12.6, "highest_NQR_line_MHz": 3.72}, "Mg5": {"Vzz_1e21_V_per_m2": -2.52, "asymmetry": 0.37, "Vzz_axis": "towards a neighbouring O", "isotope": "25Mg", "quadrupole_coupling_size_MHz": 12.1, "highest_NQR_line_MHz": 3.54}, "Mg6": {"Vzz_1e21_V_per_m2": 0.46, "asymmetry": 0.63, "Vzz_axis": "at 61° to its shortest bond (to O)", "isotope": "25Mg", "quadrupole_coupling_size_MHz": 2.21, "highest_NQR_line_MHz": 0.623}, "Mg7": {"Vzz_1e21_V_per_m2": -0.44, "asymmetry": 0.41, "Vzz_axis": "towards a neighbouring O", "isotope": "25Mg", "quadrupole_coupling_size_MHz": 2.12, "highest_NQR_line_MHz": 0.617}, "Si1": {"Vzz_1e21_V_per_m2": -4.63, "asymmetry": 0.33}, "Si2": {"Vzz_1e21_V_per_m2": -3.58, "asymmetry": 0.56}, "Si3": {"Vzz_1e21_V_per_m2": -3.85, "asymmetry": 0.63}, "Si4": {"Vzz_1e21_V_per_m2": -3.95, "asymmetry": 0.23}, "Si5": {"Vzz_1e21_V_per_m2": -4.07, "asymmetry": 0.3}, "Si6": {"Vzz_1e21_V_per_m2": -4.1, "asymmetry": 0.5}, "Si7": {"Vzz_1e21_V_per_m2": -4.13, "asymmetry": 0.43}, "Si8": {"Vzz_1e21_V_per_m2": -3.76, "asymmetry": 0.17}, "O1": {"Vzz_1e21_V_per_m2": 8.5, "asymmetry": 0.71, "isotope": "17O", "quadrupole_coupling_size_MHz": 5.26, "highest_NQR_line_MHz": 1.46}, "O2": {"Vzz_1e21_V_per_m2": 4.74, "asymmetry": 0.17, "isotope": "17O", "quadrupole_coupling_size_MHz": 2.94, "highest_NQR_line_MHz": 0.875}, "O3": {"Vzz_1e21_V_per_m2": 4.99, "asymmetry": 0.45, "isotope": "17O", "quadrupole_coupling_size_MHz": 3.09, "highest_NQR_line_MHz": 0.894}, "O4": {"Vzz_1e21_V_per_m2": 5.42, "asymmetry": 0.21, "isotope": "17O", "quadrupole_coupling_size_MHz": 3.35, "highest_NQR_line_MHz": 0.998}, "O5": {"Vzz_1e21_V_per_m2": 5.49, "asymmetry": 0.49, "isotope": "17O", "quadrupole_coupling_size_MHz": 3.4, "highest_NQR_line_MHz": 0.978}, "O6": {"Vzz_1e21_V_per_m2": 5.02, "asymmetry": 0.51, "isotope": "17O", "quadrupole_coupling_size_MHz": 3.11, "highest_NQR_line_MHz": 0.892}, "O7": {"Vzz_1e21_V_per_m2": 4.92, "asymmetry": 0.32, "isotope": "17O", "quadrupole_coupling_size_MHz": 3.04, "highest_NQR_line_MHz": 0.896}, "O8": {"Vzz_1e21_V_per_m2": 5.17, "asymmetry": 0.25, "isotope": "17O", "quadrupole_coupling_size_MHz": 3.2, "highest_NQR_line_MHz": 0.948}, "O9": {"Vzz_1e21_V_per_m2": 5.35, "asymmetry": 0.2, "isotope": "17O", "quadrupole_coupling_size_MHz": 3.31, "highest_NQR_line_MHz": 0.986}, "O10": {"Vzz_1e21_V_per_m2": 7.92, "asymmetry": 0.53, "isotope": "17O", "quadrupole_coupling_size_MHz": 4.91, "highest_NQR_line_MHz": 1.4}, "O11": {"Vzz_1e21_V_per_m2": 7.49, "asymmetry": 0.81, "isotope": "17O", "quadrupole_coupling_size_MHz": 4.64, "highest_NQR_line_MHz": 1.26}, "O12": {"Vzz_1e21_V_per_m2": 7.08, "asymmetry": 0.73, "isotope": "17O", "quadrupole_coupling_size_MHz": 4.38, "highest_NQR_line_MHz": 1.21}, "O13": {"Vzz_1e21_V_per_m2": 8.5, "asymmetry": 0.74, "isotope": "17O", "quadrupole_coupling_size_MHz": 5.26, "highest_NQR_line_MHz": 1.45}, "O14": {"Vzz_1e21_V_per_m2": 4.81, "asymmetry": 0.3, "isotope": "17O", "quadrupole_coupling_size_MHz": 2.98, "highest_NQR_line_MHz": 0.879}, "O15": {"Vzz_1e21_V_per_m2": 5.14, "asymmetry": 0.37, "isotope": "17O", "quadrupole_coupling_size_MHz": 3.18, "highest_NQR_line_MHz": 0.932}, "O16": {"Vzz_1e21_V_per_m2": 5.23, "asymmetry": 0.08, "isotope": "17O", "quadrupole_coupling_size_MHz": 3.24, "highest_NQR_line_MHz": 0.969}, "O17": {"Vzz_1e21_V_per_m2": 5.17, "asymmetry": 0.3, "isotope": "17O", "quadrupole_coupling_size_MHz": 3.2, "highest_NQR_line_MHz": 0.944}, "O18": {"Vzz_1e21_V_per_m2": 4.86, "asymmetry": 0.52, "isotope": "17O", "quadrupole_coupling_size_MHz": 3.01, "highest_NQR_line_MHz": 0.861}, "O19": {"Vzz_1e21_V_per_m2": 4.49, "asymmetry": 0.26, "isotope": "17O", "quadrupole_coupling_size_MHz": 2.78, "highest_NQR_line_MHz": 0.823}, "O20": {"Vzz_1e21_V_per_m2": 4.93, "asymmetry": 0.46, "isotope": "17O", "quadrupole_coupling_size_MHz": 3.05, "highest_NQR_line_MHz": 0.882}, "O21": {"Vzz_1e21_V_per_m2": 5.43, "asymmetry": 0.29, "isotope": "17O", "quadrupole_coupling_size_MHz": 3.36, "highest_NQR_line_MHz": 0.991}, "O22": {"Vzz_1e21_V_per_m2": 8.38, "asymmetry": 0.32, "isotope": "17O", "quadrupole_coupling_size_MHz": 5.19, "highest_NQR_line_MHz": 1.53}, "O23": {"Vzz_1e21_V_per_m2": 7.48, "asymmetry": 0.82, "isotope": "17O", "quadrupole_coupling_size_MHz": 4.63, "highest_NQR_line_MHz": 1.26}, "O24": {"Vzz_1e21_V_per_m2": 8.37, "asymmetry": 0.38, "isotope": "17O", "quadrupole_coupling_size_MHz": 5.18, "highest_NQR_line_MHz": 1.51}}}, "structure": {"cell": {"a": 5.233, "b": 8.861, "c": 9.451, "alpha": 89.68, "beta": 76.83, "gamma": 89.92}, "sites": [["Ca", "1a", -0.0006, 0.0016, -0.0025], ["Mg", "1a", 0.4361, 0.4761, 0.5145], ["Mg", "1a", 0.4447, 0.1156, 0.5124], ["Mg", "1a", 0.4901, 0.8053, 0.0118], ["Mg", "1a", 0.4939, 0.4549, 0.0145], ["Mg", "1a", 0.9409, 0.9511, 0.5115], ["Mg", "1a", 0.943, 0.3112, 0.5122], ["Mg", "1a", 0.9936, 0.6188, 0.0101], ["Si", "1a", 0.1603, 0.3033, 0.81], ["Si", "1a", 0.2168, 0.6239, 0.3068], ["Si", "1a", 0.2393, 0.1243, 0.2232], ["Si", "1a", 0.2845, 0.7949, 0.7095], ["Si", "1a", 0.6565, 0.1192, 0.8031], ["Si", "1a", 0.7166, 0.8035, 0.3048], ["Si", "1a", 0.7339, 0.3099, 0.221], ["Si", "1a", 0.782, 0.6218, 0.7103], ["O", "1a", 0.1035, 0.6594, 0.6563], ["O", "1a", 0.164, 0.1251, 0.3983], ["O", "1a", 0.1725, 0.4632, 0.3845], ["O", "1a", 0.2143, 0.792, 0.8852], ["O", "1a", 0.2147, 0.4477, 0.8981], ["O", "1a", 0.2169, 0.9459, 0.6309], ["O", "1a", 0.2245, 0.308, 0.6347], ["O", "1a", 0.2786, 0.6239, 0.1312], ["O", "1a", 0.2827, 0.9639, 0.1473], ["O", "1a", 0.3464, 0.17, 0.8596], ["O", "1a", 0.4705, 0.6863, 0.3697], ["O", "1a", 0.4909, 0.2362, 0.1569], ["O", "1a", 0.6043, 0.757, 0.6538], ["O", "1a", 0.6582, 0.3071, 0.396], ["O", "1a", 0.6757, 0.9645, 0.3821], ["O", "1a", 0.6894, 0.9613, 0.8757], ["O", "1a", 0.711, 0.6171, 0.8868], ["O", "1a", 0.7145, 0.4734, 0.631], ["O", "1a", 0.7303, 0.1243, 0.6279], ["O", "1a", 0.7636, 0.4683, 0.1392], ["O", "1a", 0.7765, 0.7982, 0.1299], ["O", "1a", 0.852, 0.2402, 0.8656], ["O", "1a", 0.9718, 0.7416, 0.3679], ["O", "1a", 0.9939, 0.2027, 0.1638]], "relaxed_in": "r²SCAN", "starting_structure": "a calculated one from the Materials Project"}, "ground_state": {"method": "r²SCAN", "program": "dft", "energy_above_hull_meV_per_atom": 11, "magnetic_order": "none"}, "notes_on_the_results": {"notes": ["Where the asymmetry is near 1, Vzz's sign and axis say little."]}, "run_times": {"this_property": ["r²SCAN single point with electric field gradients (40 atoms, 96 k-points): 35 s on 16 vCPUs (AMD EPYC)."]}}